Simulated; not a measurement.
{"formula": "LiBaP", "space_group": "P6_3/mmc", "property": "Bader charges", "method": {"name": "r²SCAN+rVV10, with Bader's analysis of the density", "program": "our DFT code", "known_error": "In our tests on over 100 crystals, our DFT code's and VASP's mean charges of an element differed by 0.01 e in the median, and by about 0.3 e at most, in perchlorates, where our DFT code's match a calculation with all the electrons."}, "notes": ["A Bader charge is not an oxidation state: in a salt it's usually smaller, and in an alloy it also counts how the atoms share the space.", "Our own script averages the atoms' charges, and gives any maximum of the density on a bond between two like atoms of a non-metal or metalloid to those atoms.", "The remaining notes are on the crystal's structure and ground state.", "The gap in r²SCAN+rVV10 is typically 20 to 30% too narrow, by our tests."], "structure": {"cell": {"a": 4.501, "c": 8.673}, "sites": [["Li", "2c", "1/3", "2/3", 0.25], ["Ba", "2a", 0, 0, 0], ["P", "2d", "1/3", "2/3", 0.75]], "relaxed_in": "r²SCAN+rVV10", "starting_structure": "a calculated one from the Materials Project"}, "values": {"mean_charges_e": {"Li": 0.85, "Ba": 1.28, "P": -2.13}, "mean_basin_volumes_Å3": {"Li": 4.0, "Ba": 28.8, "P": 43.3}}, "ground_state": {"method": "r²SCAN+rVV10", "program": "our DFT code", "energy_above_hull_meV_per_atom": 0, "magnetic_order": "none"}, "run_times": {"this_property": ["Our DFT code, r²SCAN+rVV10 single point with Bader charges (6 atoms, 320 k-points): 8 s on 4 vCPUs (AMD EPYC)."]}}